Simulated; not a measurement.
{"formula": "Na4GaCr3O8", "space_group": "R-3m", "property": "band gap", "method": {"name": "HSE06, without phonons or spin–orbit coupling", "program": "dft", "known_error": "In our tests on 44 magnetic insulators of 3d metals, HSE06 missed the measured gap, mostly an edge of absorption, by 0.7 eV on average, and was usually too wide."}, "notes": ["Excitations within a partly filled d shell can absorb light far below this gap.", "The remaining notes are on the crystal's structure and ground state.", "r²SCAN+U can choose the wrong magnetic order, or give one to a crystal that really has none."], "caution": "The crystal's structure or ground state is in some doubt; see the notes after the results.", "structure": {"cell": {"a": 5.962, "c": 15.888}, "sites": [["Na", "3a", 0, 0, 0], ["Na", "9e", 0.5, 0, 0], ["Ga", "3b", 0, 0, 0.5], ["Cr", "9d", 0.5, 0, 0.5], ["O", "6c", 0, 0, 0.2329], ["O", "18h", 0.1663, 0.8337, 0.5662]], "relaxed_in": "r²SCAN+U (U = 1 eV on Cr)", "starting_structure": "a calculated one from the Alexandria database"}, "values": {"band_gap_eV": 4.94, "gap_type": null, "least_direct_gap_eV": null, "sizes_of_the_largest_moments_within_atomic_spheres_μB": {"Cr": 2.49}}, "ground_state": {"method": "r²SCAN+U", "program": "dft", "energy_above_hull_meV_per_atom": 6, "band_gap_eV": 3.43, "magnetic_order": "antiferromagnetic", "kind_of_order_is_decided_in_this_method": false}, "notes_on_the_results": {"notes": ["Whether the gap is direct is left open, since the calculated cell, of 32 atoms, is nearly 8 copies of a smaller one, whose bands it folds together.", "The remaining notes are on the crystal's structure and ground state.", "The magnetic order is undecided, since the lowest states are too close to rank with confidence.", "In its magnetic order, a distortion shifts atoms by up to 0.01 Å, which is averaged out in the structure that is given."]}, "run_times": {"this_property": ["HSE06 single point with band energies (32 atoms, 18 k-points, bands at 7 k-points, spin-polarised): 2.9 min on 16 vCPUs (Intel Xeon)."]}}